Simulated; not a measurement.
{"film": "amorphous InGaZnO₄ of low density (4.75 g/cm³)", "defect": "an oxygen vacancy", "method": "Plane-wave PAW DFT in VASP 6.6.1, with the potentials In_d, Ga_d_GW, Zn, O and H, at 450 eV, in a periodic amorphous cell of about 72 metal atoms, made self-consistent at the one k-point (¼, ¼, ¼). Each run begins with a rough one in PBEsol, which in a charged cell gives a BRMIX warning, as it starts from neutral atoms. Every run is a single point at a structure that r²SCAN relaxed in our DFT code, in a cell that a learned potential had quenched. A defect's structure is a minimum from a search about one site. It needn't be the lowest there, nor its charge the stable one. The cell has one defect for about 100 O, and a uniform background cancels any charge. Its O are matched to the perfect film's by the least movement, which also names any vacant site, and a distance from the defect is from the nearest of that site and its H. r²SCAN and LAK are meta-GGAs, and HSE06 is a screened hybrid. A shift is a core electron's binding energy, as XPS sees it, less its element's mean in the perfect cell. An initial-state shift has no hole, and is that of the depth of r²SCAN's 1s level, for the metals too. A shift with the hole comes from the cost in total energy of taking an electron from one atom's O 1s, In 3d, Ga 2p or Zn 2p shell and out of the cell, while the valence electrons relax, without spin, and the atoms and the other core electrons are held. That cost less the 1s level's depth is set against its mean over eight O, or two atoms of that metal, drawn at random from the perfect cell, and the difference is added to the initial-state shift. A defect's cell is aligned with the perfect one on the levels of the half of the atoms that lie furthest from the defect. The atoms described are any hydroxyl's O, the nearest metal to any H on metal and, where electrons are trapped, the nearby metal or pair of metals whose spheres gain most s electrons in r²SCAN. Beside an H, those must also match the metals that hold the electrons in our DFT code. If that leaves no O or no metal, the most changed one is added, which is that within 4 Å whose 1s level the defect moves most, up or down. In, Ga and Zn count as bonded to O within 2.65, 2.35 and 2.5 Å, and to H within 2.45, 2.2 and 2.25, and H to O within 1.3.", "film's_making": "The film is modelled by 8 cubic, periodic and stoichiometric cells of 168 atoms, with no surface and no hydrogen of their own. A learned potential cooled each from a melt, at 10 K/ps from 1,900 to 700 K, in a swollen box that it then released, which left it less dense, with wider voids. r²SCAN relaxed the cells to zero pressure, though a cube keeps a shear stress of about 1 GPa, and aged them: it put a vacancy (neutral, and +2) or a proton at each O, or a hydride beside each metal atom, relaxed, undid that and relaxed again, and kept any form that was over 0.04 eV lower with no O–O or metal–metal bond. A wider search can still find lower ones. A sputtered or ALD film isn't made so, and its structure may differ.", "known_errors": "An initial-state shift can have the wrong sign beside a defect: in our first 450 or so defects, r²SCAN's hole added 0.4 to 1.0 eV at a hydroxyl, and took 0.3 to 1.0 eV from a metal with trapped electrons, 0.2 ± 0.1 from a hydride's metal and 0.1 ± 0.2 from an O beside a vacancy. Beside a charged defect that was alone, with no free carriers, the shifts would be roughly 0.2 eV higher for each positive charge and lower for each negative one, which can be 100% of them, and that isn't added. The few drawn atoms leave the zero of the shifts with a hole unsure by about 0.04 eV, or 8% of a shift of 0.5 eV. In five defects' cells, a cutoff of 600 eV or four k-points moved r²SCAN's shifts by at most 0.01 eV, or 2% of their mean size. Between gases, such shifts were within about 5% of those of PySCF with all electrons, though each metal had only two or three gases. No larger cell was tried, and no second code has repeated a film.", "lab_check": "Against hydroxyls' measured O 1s shifts in eight crystalline hydroxides and oxyhydroxides, r²SCAN's were 14% (0.16 eV) off on average, mostly too small, which passes our bar of 25%. LAK's and HSE06's were 12% off. In amorphous InGaZnO₄, ZnGa₂O₄ and ZnAl₂O₄, seven separations of O 1s from a metal's line, less the same in that metal's own oxide, were 92% (0.23 eV) off in r²SCAN, which misses that bar, though the sources themselves scatter by 0.1 to 0.3 eV. The shifts of metal–metal bonds in GaSe and InSe had the right sign and were 33% too small, but are too few for a test. No shift at a vacancy or a hydride was checked.", "series": "XPS shifts: oxygen vacancies in amorphous InGaZnO₄ of low density (4.75 g/cm³)", "cell": {"name": "cell 7, site 148", "atoms_with_no_defect": "In24 Ga24 Zn24 O96", "side_Å": 13.74, "film's_density_g/cm³": 4.75}, "charge": "0", "metals_about_the_vacant_site_in_the_perfect_film": "InGaZn", "atoms_within_4_Å_of_the_defect_or_described_below,_by_their_numbers_in_this_cell,_xyz_in_Å": "the vacant site: 0.00 0.00 0.00; In 17: 0.99 0.41 -1.29; Ga 44: -1.59 -0.53 -0.23; Zn 52: 1.76 -0.48 1.57; O 78: 0.49 -1.84 2.12; O 162: -1.64 -2.37 0.39; O 164: 2.41 1.70 -0.27; Ga 24: 0.11 -2.96 0.65; O 125: -2.41 -0.27 -1.91; O 91: 1.09 -2.80 -0.86; O 123: -3.19 0.05 0.56; O 102: 1.72 1.07 2.64; O 136: -0.09 -0.85 -3.24; O 117: 2.64 -0.83 -2.07; O 153: 0.96 1.59 -3.04; O 151: 3.27 -1.25 0.84; Zn 48: -1.27 -1.63 3.10; O 86: -0.93 0.15 3.72; In 23: 1.30 -2.32 -2.92", "atoms": [{"line": "O 1s of atom 102", "is": "the most changed O within 4 Å", "neighbours_(and_how_many_O_each_metal_has)": "Ga at 1.82 Å (4 O), Zn at 1.86 Å (3 O), Zn at 1.88 Å (3 O)", "from_the_defect_Å": 3.32, "in_the_perfect_film": "Ga at 1.81 Å (4 O), Zn at 1.84 Å (3 O), Zn at 1.91 Å (4 O)", "moved_from_there_Å": 0.06, "initial-state_shift_in_r²SCAN_eV": 0.1, "of_which_the_change_from_the_perfect_film_eV": 0.28, "shift_with_the_hole_eV": {"r²SCAN": 0.29, "LAK": 0.28, "HSE06": 0.27}}, {"line": "In 3d of atom 17", "is": "a metal with a share of the trapped electrons", "neighbours": "O at 2.12, 2.17, 2.20 and 2.57 Å; nearest metal Ga at 2.95 Å", "from_the_defect_Å": 1.68, "in_the_perfect_film": "O at 2.05, 2.06, 2.10, 2.11 and 2.39 Å; nearest metal Zn at 3.03 Å", "moved_from_there_Å": 0.39, "s_electrons_gained_in_r²SCAN": 0.11, "initial-state_shift_in_r²SCAN_eV": 0.5, "of_which_the_change_from_the_perfect_film_eV": 0.4, "shift_with_the_hole_eV": {"r²SCAN": -0.08, "LAK": 0.0, "HSE06": -0.14}}, {"line": "Ga 2p of atom 44", "is": "a metal with a share of the trapped electrons", "neighbours": "O at 1.87, 1.89 and 1.94 Å; nearest metal In at 2.95 Å", "from_the_defect_Å": 1.7, "in_the_perfect_film": "O at 1.83, 1.84, 1.87 and 1.90 Å; nearest metal In at 3.02 Å", "moved_from_there_Å": 0.2, "s_electrons_gained_in_r²SCAN": 0.07, "initial-state_shift_in_r²SCAN_eV": 0.44, "of_which_the_change_from_the_perfect_film_eV": 0.34, "shift_with_the_hole_eV": {"r²SCAN": -0.18, "LAK": -0.14, "HSE06": -0.17}}], "other_atoms_within_4_Å": {"columns": "the atom (and its neighbours), its distance from the defect in Å, its initial-state shift in r²SCAN, and the change in that from the perfect film, in eV", "rows": ["Zn 52 (3 O, was 4 O) 2.41 0.36 0.88", "O 78 (Ga2Zn2) 2.84 0.22 0.15", "O 162 (Ga2Zn) 2.91 0.44 -0.03", "O 164 (In2Ga) 2.96 0.04 -0.05", "Ga 24 (4 O) 3.03 0.11 -0.05", "O 125 (InGa2) 3.08 0.01 -0.10", "O 91 (In2Ga) 3.12 -0.13 -0.01", "O 123 (In2Ga) 3.24 -0.23 -0.07", "O 136 (In2Ga2) 3.35 0.15 -0.20", "O 117 (In3Zn) 3.46 -0.16 -0.15", "O 153 (In2Ga) 3.57 -0.02 -0.23", "O 151 (InZn2) 3.60 -0.45 0.18", "Zn 48 (4 O) 3.72 0.06 -0.01", "O 86 (Ga2Zn) 3.84 0.25 0.01", "In 23 (5 O) 3.95 0.07 -0.12"]}, "initial-state_shifts_in_r²SCAN_of_the_cell's_95_O": {"mean_change_from_the_perfect_film_of_the_12_within_4_Å_eV": -0.02, "greatest_eV": {"here": 0.75, "at_the_same_sites_in_the_perfect_film": 0.76}, "number_over_+0.8_eV": {"here": 0, "at_the_same_sites_in_the_perfect_film": 0}}, "mean_seconds_for_one_hole_on_16_vCPUs,_with_the_last_two_starting_from_r²SCAN's_orbitals": {"the start in PBEsol": 242, "r²SCAN": 394, "LAK": 417, "HSE06": 2537}, "run_times": ["r²SCAN ground state, with core levels and field gradients, in VASP, 2 runs (167 to 168 atoms): 815 to 931 s each on 16 vCPUs (AMD EPYC).", "single points with a core hole in r²SCAN, then LAK, then HSE06, in VASP, 3 runs (167 atoms): 3,319 to 4,009 s each on 16 vCPUs (AMD EPYC, Intel Xeon).", "LAK ground state, with core levels and field gradients, in VASP (167 atoms): 1,140 s on 16 vCPUs (AMD EPYC).", "HSE06 ground state, with core levels and field gradients, in VASP (167 atoms): 3,973 s on 16 vCPUs (AMD EPYC)."]}